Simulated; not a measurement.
{"formula": "Y3Ag2Zn", "space_group": "P4/mmm", "property": "plasma frequency and Fermi velocity", "method": {"name": "r²SCAN", "program": "The DFT code and BoltzTraP2 26.3.1", "known_error": "In our tests on 28 metals, its plasma frequencies missed the measured ones by 13% in the median and were mostly too high, most of all in the magnets Fe and FeSn, at 1.7 and 2.6 times the measured."}, "notes": ["BoltzTraP2 interpolated the bands from 355 irreducible k-points. The sums over the Fermi surface are at 300 K, without spin–orbit coupling. The plasma frequency is Drude's, unscreened. All electrons are taken to have one mean free path λ, which isn't calculated. Correlations that make electrons heavier are left out."], "values": {"plasma_frequency_eV": 3.98, "rms_fermi_velocity_1e5_m_per_s": 4.73, "resistivity_times_mean_free_path_1e-16_ohm_m2": 15.3, "lowest_plasma_frequency_eV": 3.78, "highest_plasma_frequency_eV": 4.07, "resistivity_times_mean_free_path_along_best_axis_1e-16_ohm_m2": 14.7, "resistivity_times_mean_free_path_along_worst_axis_1e-16_ohm_m2": 16.6}, "structure": {"cell": {"a": 3.602, "c": 10.82}, "sites": [["Y", "1a", 0, 0, 0], ["Y", "2g", 0, 0, 0.3388], ["Ag", "2h", 0.5, 0.5, 0.1712], ["Zn", "1d", 0.5, 0.5, 0.5]], "relaxed_in": "r²SCAN", "starting_structure": "a calculated one from the Alexandria database"}, "ground_state": {"method": "r²SCAN", "program": "dft", "energy_above_hull_meV_per_atom": 0, "magnetic_order": "none"}, "notes_on_the_results": {"notes": ["The plasma frequency is 4.07 eV in the ab plane and 3.78 along c, with a root mean square of 3.98. On their own k-mesh, these sums have 0.63 states per eV and atom at the Fermi level.", "The resistivity times λ is 14.7 × 10⁻¹⁶ Ω m² in the ab plane and 16.6 along c, with a harmonic mean of 15.3."]}, "run_times": {"this_property": ["r²SCAN single point with band energies, 2 runs (6 atoms, 324 k-points): 13 s (bands at 60 k-points) and 16 s (bands at 156 k-points) on 4 vCPUs (AMD EPYC).", "r²SCAN single point with band energies, 3 runs (6 atoms, 324 k-points): from 9 s (bands at 355 k-points) to 10 s (bands at 320 k-points) on 16 vCPUs (AMD EPYC), summing to 29 s.", "BoltzTraP2, band interpolation and Boltzmann transport, 3 runs (6 atoms, 6 bands): from 5 s (60 irreducible k-points) to 7 s (355 irreducible k-points) on 4 vCPUs (AMD EPYC), summing to 19 s.", "Together these used 11 vCPU-minutes."]}}